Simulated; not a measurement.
{"formula": "CeYBiO2", "space_group": "I4mm", "property": "orbital make-up of the electronic states", "method": {"name": "r²SCAN, with Löwdin's projections of the states", "program": "our DFT code", "known_error": "In our tests on 61 crystals, our DFT code and VASP agreed within 0.05 eV on a centre and 1 point on a share nine times in ten, but another choice of orbitals often changes a share by 10 to 60% of itself, and typically moves a centre by 0.1 eV, or by 0.3 for an early metal's d and 0.7 for a metal's p."}, "notes": ["Our DFT code projects the states on free atoms' orbitals, made orthogonal by Löwdin's method, and our own script averages over energy, so counts and shares are approximate.", "A shell's centre is the mean energy of the middle 80% of its filled states, over all its element's atoms, and its marks are the means around their 10% and 90% points. Its count includes its share of the bonds, so a formally empty shell has one too.", "What a shell has below the lowest energy that is counted, as in the 2s bands of N, O and F, is left out, so its count can be short.", "Energies are from the Fermi level, and states are counted down to −12 eV, or −17 for Bi 6s. A shell may have gaps between its marks, so its centre is a mean and needn't be a level. Weight in a distant band can pull a mark far out, and the centre too.", "Densities of states are of both spins, and are converged to about 5%, except beside narrow peaks and in dips. Those at the Fermi level are averaged over about 0.1 eV, so beside a steep edge they take in its tail.", "The rest of the states lies in shells that aren't named, such as most elements' outer s, or in no orbital, as between the atoms. Most metals' empty p shells aren't projected on, so their neighbours' counts and shares take in part of that weight.", "The d shells of Ce and Y are wide enough to take in part of the neighbours' states, so their weight in the filled states and at the Fermi level can be too high.", "These states are calculated without spin–orbit coupling, which would split Bi 6p and Ce 4f.", "The remaining notes are on the crystal's structure and ground state.", "r²SCAN leaves the 4f electron of trivalent Ce at the Fermi level, which can make an insulator a metal. A partly filled 4f shell has several states in r²SCAN, and a calculation can end in one that is up to 0.1 eV per atom above the lowest.", "Without a U, r²SCAN can turn an insulating oxide or halide with moments into a metal.", "r²SCAN can give a metal moments that are too large, or that the real one lacks, and can choose the wrong order."], "caution": "The crystal's structure or ground state is in some doubt; see the notes after the results.", "structure": {"cell": {"a": 3.956, "c": 13.376}, "sites": [["Ce", "2a", 0, 0, 0], ["Y", "2a", 0, 0, 0.3289], ["Bi", "2a", 0, 0, 0.6666], ["O", "4b", 0, 0.5, 0.4105]], "relaxed_in": "r²SCAN", "starting_structure": "a calculated one from the Alexandria database"}, "values": {"filled_shells": {"Ce 5d": {"electrons_per_atom": 1.5, "centre_eV": -4.57, "lower_mark_eV": -7.2, "upper_mark_eV": -1.4}, "Ce 4f": {"electrons_per_atom": 1.1, "centre_eV": -0.98, "lower_mark_eV": -4.7, "upper_mark_eV": 0.0}, "Y 4d": {"electrons_per_atom": 1.4, "centre_eV": -4.48, "lower_mark_eV": -7.0, "upper_mark_eV": -1.4}, "Bi 6s": {"electrons_per_atom": 1.7, "centre_eV": -10.62, "lower_mark_eV": -11.1, "upper_mark_eV": -9.1}, "Bi 6p": {"electrons_per_atom": 3.7, "centre_eV": -1.98, "lower_mark_eV": -3.4, "upper_mark_eV": -0.8}, "O 2p": {"electrons_per_atom": 4.8, "centre_eV": -5.02, "lower_mark_eV": -5.9, "upper_mark_eV": -3.9}}, "states_at_the_fermi_level_per_eV_per_atom": 0.5, "mean_states_per_eV_per_atom_in_ranges_from_the_fermi_level": {"−1.5 to 0 eV": 0.3, "−0.3 to 0 eV": 0.38, "0 to 0.3 eV": 0.33, "0 to 1.5 eV": 1.59}, "shares_at_the_fermi_level_percent": {"Ce 4f": 66, "Bi 6p": 22, "Y 4d": 4, "Ce 5d": 3, "O 2p": 2, "Bi 6s": 1, "the rest": 2}, "states_at_the_fermi_level_per_eV_per_atom_of_its_element": {"Ce 5d": 0.082, "Ce 4f": 1.62, "Y 4d": 0.11, "Bi 6s": 0.023, "Bi 6p": 0.54, "O 2p": 0.028}}, "ground_state": {"method": "r²SCAN", "program": "our DFT code", "energy_above_hull_meV_per_atom": 9, "magnetic_order": "ferromagnetic", "kind_of_order_is_decided_in_this_method": false}, "notes_on_the_results": {"notes": ["Within 1.5 eV of the Fermi level the density of states, per eV and atom and averaged over about 0.1 eV, is highest (4.43) at +1.35 eV. Within 1.5 eV of the Fermi level it is lowest (0.16) at −1.00 eV.", "The remaining notes are on the crystal's structure and ground state.", "The magnetic order is undecided, since the lowest states are too close to rank with confidence."]}, "run_times": {"this_property": ["Our DFT code, r²SCAN single point with density of states (5 atoms, 9×9×9 k-mesh, 17×17×17 k-mesh for the density of states, spin-polarised): 63 s on 16 vCPUs (Intel Xeon)."]}}